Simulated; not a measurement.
{"formula": "C15H14N4O4", "space_group": "P-1", "property": "relaxed structure and formation energy", "method": {"name": "r²SCAN+rVV10", "program": "dft", "known_error": "On molecular and organic crystals with hydrogen in our tests, none with a Hubbard U, it put 14 formation energies 0.1 eV per atom below their measured enthalpies, and made volumes 5% too small, on average. Its competing phases and elements may have used any of our builds. Put on one zero, their energies agreed within 0.13 meV per atom in nine of ten, but about one magnetic run in fifty ended in another state."}, "notes": ["The hull is built from a list of measured and predicted phases of these elements, in the same method. Most of those were relaxed by a learned potential and then loosely by DFT, which in a few left the potential's cell as it was.", "The formation energy leaves out zero-point energy, which matters with so much hydrogen, and in our tests those of compounds rich in N–H bonds lay 0.06 to 0.19 eV per atom below their measured enthalpies.", "The cohesive energy is relative to free atoms, and not to free molecules.", "An organic compound can lie far above the hull and still keep, since its bonds change only over high barriers.", "The groups are judged by their atoms' distances, and leave out bonds to metals.", "A label such as C1 counts that element's sites, in the structure's order.", "The formation energy is relative to graphite, H₂ molecules, O₂ molecules and N₂ molecules.", "Our list of phases has no other structure of this formula, so none was compared."], "caution": "Some of these results are doubtful; see the notes after them.", "structure": {"cell": {"a": 7.555, "b": 9.164, "c": 10.042, "alpha": 97.06, "beta": 93.96, "gamma": 97.71}, "sites": [["C", "2i", 0.0371, 0.2297, 0.2928], ["C", "2i", 0.0284, 0.6394, 0.6634], ["C", "2i", 0.0347, 0.9024, 0.6644], ["C", "2i", 0.1641, 0.6408, 0.5767], ["C", "2i", 0.1712, 0.9038, 0.5781], ["C", "2i", 0.2372, 0.7731, 0.5334], ["C", "2i", 0.3087, 0.6744, 0.3095], ["C", "2i", 0.3242, 0.2906, 0.956], ["C", "2i", 0.3491, 0.7513, 0.9204], ["C", "2i", 0.3837, 0.7715, 0.4371], ["C", "2i", 0.3898, 0.3779, 0.0821], ["C", "2i", 0.419, 0.1848, 0.895], ["C", "2i", 0.4191, 0.8351, 0.0435], ["C", "2i", 0.4428, 0.6481, 0.8596], ["C", "2i", 0.4436, 0.2708, 0.5004], ["H", "2i", 0.0159, -0.0044, 0.3015], ["H", "2i", 0.0248, 0.4647, 0.3037], ["H", "2i", 0.1427, 0.2286, 0.2252], ["H", "2i", 0.1846, 0.6998, 0.2603], ["H", "2i", 0.2128, 0.5378, 0.5419], ["H", "2i", 0.2253, 1.0072, 0.5438], ["H", "2i", 0.1853, 0.5037, 0.1027], ["H", "2i", 0.2219, 0.7697, 0.8742], ["H", "2i", 0.3416, 0.2729, 0.5723], ["H", "2i", 0.3647, 0.1202, 0.8001], ["H", "2i", 0.411, 0.8845, 0.41], ["H", "2i", 0.3909, 0.5836, 0.7644], ["H", "2i", 0.3919, 0.1911, 0.4122], ["H", "2i", 0.4673, 0.3805, 0.4677], ["O", "2i", 0.058, 0.3849, 0.9432], ["O", "2i", 0.1278, 0.2536, 0.7653], ["O", "2i", 0.1676, 0.9501, 0.0557], ["O", "2i", 0.3832, 0.017, 0.2149], ["N", "2i", 0.1606, 0.3099, 0.8834], ["N", "2i", 0.3055, 0.4843, 0.1445], ["N", "2i", 0.3167, 0.9411, 0.1088], ["N", "2i", 0.3858, 0.5659, 0.2617]], "relaxed_in": "r²SCAN+rVV10", "before_relaxation": {"source": "a measured one from the Crystallography Open Database", "space_group": "P-1", "cell": {"a": 7.703, "b": 9.545, "c": 10.342, "alpha": 99.21, "beta": 94.03, "gamma": 96.2}, "sites": [["C", "2i", 0.0256, 0.2266, 0.2956], ["C", "2i", 0.0378, 0.6465, 0.6587], ["C", "2i", 0.0389, 0.8945, 0.6616], ["C", "2i", 0.1671, 0.6444, 0.5733], ["C", "2i", 0.1681, 0.8913, 0.5755], ["C", "2i", 0.2329, 0.7649, 0.5308], ["C", "2i", 0.3032, 0.663, 0.3084], ["C", "2i", 0.3268, 0.2929, 0.9549], ["C", "2i", 0.3597, 0.7548, 0.9254], ["C", "2i", 0.3744, 0.762, 0.4342], ["C", "2i", 0.3879, 0.3768, 0.0783], ["C", "2i", 0.4198, 0.1895, 0.8946], ["C", "2i", 0.4252, 0.8347, 0.0472], ["C", "2i", 0.4509, 0.6525, 0.8644], ["C", "2i", 0.4533, 0.2723, 0.509], ["H", "2i", 0.0043, 0.0197, 0.3095], ["H", "2i", 0.007, 0.4376, 0.3145], ["H", "2i", 0.1112, 0.2239, 0.2363], ["H", "2i", 0.1974, 0.6771, 0.2662], ["H", "2i", 0.2102, 0.5586, 0.5443], ["H", "2i", 0.2117, 0.975, 0.5474], ["H", "2i", 0.216, 0.495, 0.112], ["H", "2i", 0.2535, 0.7713, 0.8856], ["H", "2i", 0.3685, 0.2681, 0.5725], ["H", "2i", 0.3763, 0.1359, 0.8134], ["H", "2i", 0.3951, 0.8584, 0.4127], ["H", "2i", 0.4057, 0.6005, 0.783], ["H", "2i", 0.4131, 0.204, 0.4311], ["H", "2i", 0.4681, 0.3666, 0.4871], ["O", "2i", 0.0671, 0.3908, 0.9404], ["O", "2i", 0.1301, 0.253, 0.7717], ["O", "2i", 0.187, 0.9578, 0.0574], ["O", "2i", 0.3846, 0.0085, 0.2183], ["N", "2i", 0.1644, 0.3135, 0.8852], ["N", "2i", 0.3048, 0.4808, 0.1422], ["N", "2i", 0.3259, 0.9423, 0.1125], ["N", "2i", 0.3831, 0.5619, 0.2588]]}}, "values": {"formation_energy_eV_per_atom": -0.047, "energy_above_hull_meV_per_atom": 407, "cohesive_energy_eV_per_atom": 4.88, "band_gap_eV": 1.84, "gap_is_direct": false, "least_direct_gap_eV": 1.88, "density_g_per_cm3": 1.53, "volume_Å3_per_atom": 9.2, "magnetic_order": "none", "covalent_groups_of_non_metals_per_formula_unit": {"C15H14N4O4": 1}, "dimensions_of_bonding": 0, "is_polar": false, "nearest_neighbours_Å": {"H–N": 1.02, "C–H": 1.08, "O–N": 1.23, "C–N": 1.28, "C–C": 1.37}, "neighbours": {"C1, C2, C3, C4, C5, C9, C12 and C14": "1 H at 1.08 to 1.09 Å and 2 C at 1.37 to 1.42 Å (C–C–C 119 to 122°)", "C6": "3 C (2 at 1.39 and 1 at 1.52 Å)", "C7": "1 H at 1.10 Å, 1 N at 1.28 Å and 1 C at 1.50 Å (N–C–C 121°)", "C8, C11 and C13": "2 C at 1.38 to 1.43 Å and 1 N at 1.35 to 1.45 Å", "C10": "1 H at 1.10 Å and 3 C (1 at 1.50, 1 at 1.52 and 1 at 1.53 Å)", "C15": "3 H at 1.09 Å and 1 C at 1.53 Å", "H1, H2, H3, H4, H5, H6, H8, H9, H10, H11, H12, H13 and H14": "1 C at 1.08 to 1.10 Å", "H7": "1 N at 1.02 Å, facing 1 O at 1.94 Å (N–H···O 124°)", "O1, O2, O3 and O4": "1 N at 1.23 to 1.24 Å", "N1 and N3": "2 O at 1.23 to 1.24 Å (123 to 124° apart) and 1 C at 1.43 to 1.45 Å", "N2": "1 H at 1.02 Å, 1 C at 1.35 Å and 1 N at 1.37 Å (C–N–N 119°)", "N4": "1 C at 1.28 Å and 1 N at 1.37 Å (C–N–N 116°)"}, "lowest_mixture_of_other_formulas": [{"formula": "NH4CH2O2N", "space_group": "Ibam", "share_of_atoms": 0.446, "formation_energy_eV_per_atom": -0.731, "structure_is_from": "the Materials Project"}, {"formula": "C", "share_of_atoms": 0.365}, {"formula": "NH3·H2O", "space_group": "Pbca", "share_of_atoms": 0.189, "formation_energy_eV_per_atom": -0.675}], "energy_above_that_mixture_meV_per_atom": 407}, "measured": ["Measured at an unlisted temperature: a = 7.703 Å, b = 9.545 Å, c = 10.342 Å, α = 99.21°, β = 94.03° and γ = 96.20° (Journal of Organic Chemistry, 2009; COD 4024912). The relaxed volume is 8.3% smaller. In the measured cell, the relaxed fractional coordinates put every atom but H within 0.16 Å of its measured place, and every H within 0.33 Å. A measured place of H is often rough, above all where it was found with X-rays, which hardly see H and put it too near the atom that it is bonded to. One N atom's 2 nearest O in the measured crystal lie at a mean of 1.21 Å, and in the relaxed one the same atoms lie at a mean of 1.23 Å. Either the calculation or the measurement may be at fault, since published coordinates are often much less sure than the cell."], "notes_on_the_results": {"notes": ["DFT reaches this structure both by itself and after a learned potential has taken the relaxation's first steps. No distortion of lower symmetry was looked for, except any that an order of spins or orbitals brings, so the crystal may be unstable against one.", "Its volume ends 8% smaller than in the measured structure from which it began. The calculation leaves out thermal and zero-point expansion.", "The strongest bonds, judged by their lengths, form separate C₁₅H₁₄O₄N₄ groups, and the shortest contact between those is H–H at 2.19 Å. Between atoms other than H it is O–O at 2.56 Å.", "No moments survive from a start with parallel spins.", "The band gap is indirect, from the zone-boundary point k = (0, 0.5, −0.5) to the zone-boundary point k = (0, 0, 0.5). The least direct gap lies at a point near k = (0.05, 0.4, −0.48). Here k is in the reciprocal axes of the conventional cell.", "In our tests on crystals of molecules, so narrow a gap in r²SCAN+rVV10 was typically 25 to 40% narrower than HSE06's, which may itself be too narrow."]}, "run_times": {"relaxation_and_ground_state": ["The learned potential PET-MAD, first guess at the structure, which DFT may not use (74 atoms): 69 s on 4 vCPUs (AMD EPYC).", "r²SCAN+rVV10 single point, 2 runs (74 atoms, 18 k-points, spin-polarised): 19 to 46 s each on 16 vCPUs.", "r²SCAN+rVV10 relaxation, 5 runs (74 atoms): from 30 s (12 k-points, 8 steps) to 2.2 min (18 k-points, 20 steps) on 16 vCPUs (Intel Xeon), summing to 5.0 min.", "r²SCAN+rVV10 single point with band energies, 3 runs (74 atoms, 18 k-points): from 10 s (bands at 15 k-points) to 45 s (bands at 65 k-points) on 16 vCPUs, summing to 76 s.", "Together these used 2.0 vCPU-hours."]}}